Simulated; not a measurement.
{"formula": "Au4ZnGa2", "space_group": "R-3m", "property": "plasma frequency and Fermi velocity", "method": {"name": "r²SCAN", "program": "The DFT code and BoltzTraP2 26.3.1", "known_error": "In our tests on 28 metals, its plasma frequencies missed the measured ones by 13% in the median and were mostly too high, most of all in the magnets Fe and FeSn, at 1.7 and 2.6 times the measured."}, "notes": ["BoltzTraP2 interpolated the bands from 512 irreducible k-points. The sums over the Fermi surface are at 300 K, without spin–orbit coupling. The plasma frequency is Drude's, unscreened. All electrons are taken to have one mean free path λ, which isn't calculated. Correlations that make electrons heavier are left out."], "structure": {"cell": {"a": 4.407, "c": 21.755}, "sites": [["Au", "6c", 0, 0, 0.1244], ["Au", "6c", 0, 0, 0.3763], ["Zn", "3a", 0, 0, 0], ["Ga", "6c", 0, 0, 0.244]], "relaxed_in": "r²SCAN", "starting_structure": "a calculated one from the Alexandria database"}, "values": {"plasma_frequency_eV": 7.77, "rms_fermi_velocity_1e5_m_per_s": 12.5, "resistivity_times_mean_free_path_1e-16_ohm_m2": 10.4, "lowest_plasma_frequency_eV": 7.32, "highest_plasma_frequency_eV": 7.98, "resistivity_times_mean_free_path_along_best_axis_1e-16_ohm_m2": 9.85, "resistivity_times_mean_free_path_along_worst_axis_1e-16_ohm_m2": 11.8}, "ground_state": {"method": "r²SCAN", "program": "dft", "energy_above_hull_meV_per_atom": 74, "magnetic_order": "none"}, "notes_on_the_results": {"notes": ["The plasma frequency is 7.98 eV in the ab plane and 7.32 along c, with a root mean square of 7.77. On their own k-mesh, these sums have 0.26 states per eV and atom at the Fermi level.", "The resistivity times λ is 9.85 × 10⁻¹⁶ Ω m² in the ab plane and 11.8 along c, with a harmonic mean of 10.4."]}, "run_times": {"this_property": ["r²SCAN single point with band energies, 2 runs (7 atoms, 392 k-points): 16 s (bands at 88 k-points) and 25 s (bands at 169 k-points) on 4 vCPUs (AMD EPYC).", "r²SCAN single point with band energies, 3 runs (7 atoms, 392 k-points): from 12 s (bands at 512 k-points) to 18 s (bands at 320 k-points) on 16 vCPUs (AMD EPYC), summing to 42 s.", "BoltzTraP2, band interpolation and Boltzmann transport, 3 runs (7 atoms, 5 bands): from 16 s (169 irreducible k-points) to 20 s (512 irreducible k-points) on 4 vCPUs (AMD EPYC), summing to 55 s.", "Together these used 18 vCPU-minutes."]}}